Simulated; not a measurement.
{"formula": "YRuRhP2", "space_group": "I-4m2", "property": "Mössbauer parameters", "of": {"nucleus": "99Ru"}, "method": {"name": "r²SCAN", "program": "dft", "known_error": "In our tests its isomer shifts missed 11 measured ones by 0.06 mm/s on average, of a range of 1.9."}, "notes": ["The parameters are for atoms at rest. Velocities are for the γ ray of 89.4 keV. The coupling is eQVzz, for the excited level's tabulated quadrupole moment Q of +231 mb (Stone, IAEA, INDC(NDS)-0833, 2021).", "The isomer shift is against Ru metal, from the density at the nucleus by a straight line that is fitted to the measured shifts of 11 sites. Four of those are complex ions, which we calculated in salts of our own choice. We haven't compared this nucleus's calculated couplings with measured ones."], "structure": {"cell": {"a": 3.982, "c": 9.711}, "sites": [["Y", "2a", 0, 0, 0], ["Ru", "2c", 0, 0.5, 0.25], ["Rh", "2d", 0, 0.5, 0.75], ["P", "4e", 0, 0, 0.3821]], "relaxed_in": "r²SCAN", "starting_structure": "a calculated one from the Alexandria database"}, "values": {"sites": {"Ru": {"isomer_shift_mm_per_s": -0.52, "quadrupole_coupling_mm_per_s": -0.11, "Vzz_1e21_V_per_m2": -1.37, "asymmetry": 0, "Vzz_axis": "along c"}}}, "ground_state": {"method": "r²SCAN", "program": "dft", "energy_above_hull_meV_per_atom": 42, "magnetic_order": "none"}, "notes_on_the_results": {"notes": ["By Löwdin's projections, Ru's d orbitals hold 7.56 electrons, and dxy + dx²−y² − (dxz + dyz)/2 − dz² is −0.12, with z along the axis of Vzz. These counts move charge from anions to cations, so they compare only between sites with like neighbours, and to about 0.03 electron. A positive imbalance makes Vzz more positive, but uneven p orbitals, which aren't counted, often outweigh it."]}, "run_times": {"this_property": ["r²SCAN single point with electric field gradients, 2 runs (5 atoms): 24 s (3,087 k-points) and 44 s (5,400 k-points) on 4 vCPUs.", "r²SCAN single point (5 atoms, 1,125 k-points): 18 s on 4 vCPUs (Intel Xeon).", "Together these used 5.7 vCPU-minutes."]}}